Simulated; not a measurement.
{"series": "the passivants of one N vacancy (at N148, a vacancy of N) in a stack of SiO₂ on GaN(1-100), by the passivant", "what_changes": "the passivant", "about": "These values are gathered from the members' own records, and the series may have further members that aren't given here. A pair of members is compared in the methods that have both. The methods disagree on it if two put it in opposite orders, each by more than any stated margin, and it's otherwise too close to tell if one is within that margin. Signs are counted likewise. A percentage is null where the mean size is within the margin. Agreement between methods doesn't show that they're right.", "quantities": [{"quantity": "the binding energy against the free atoms or radicals, in eV, with the Fermi level at mid-gap in GaN", "methods_and_checks": ["Plane-wave PAW DFT, with waves that fade out about a cutoff of 510 eV and end at 561, the one k-point (¼, ¼, ¼) and 0.01 eV of Gaussian smearing. The meta-GGA r²SCAN and the screened hybrid HSE06 each relaxed all the atoms, at a fixed lattice. The learned potential PET-MAD proposed the forms. Each defect is in its lowest held charge, and a group such as OH is whole unless a note says otherwise. A layer's band edges are calculated apart, in the same functional on a k-mesh, and lined up by the potential at its inner atoms. They are the bulk material's, and lack a thin layer's confinement, though a monolayer's are those of the lone sheet. A crystal's have r²SCAN's shift from spin–orbit coupling, which nothing else has, and a glass's lie in the tails of its bands. Against 10 measured activation energies of H₂'s reaction with dangling bonds and of the H's loss, with zero-point terms, HSE06 was 0.35 eV off on average (16% of their size). That missed our marks, but beat predicting no change between like cases. The others' mean misses were: HISS 0.36 eV (17%), r²SCAN 0.39 eV (18%). At the Si and Ge of a channel, its barriers counted from H₂ in the gas were on average 0.33 eV too low (21%), and its energies to free an H atom 0.48 eV too high (18%). Some of the measured barriers count from H₂ dissolved in the oxide, which could move that first error by 0.1 eV (6%) either way. Those are all in Si, SiGe, SiC or SiO₂, and no other material's, passivant's or step's energy was checked. r²SCAN's anharmonic X–H stretches were on average 2.6% from 12 measured ones, some of them on free surfaces. That failed our check, as it did no better between like cases than predicting no change. Against 10 measured levels of dangling bonds at Si and SiC under SiO₂, HSE06 was 0.58 eV off on average (28% of the gap). That failed our check, as it did no better between like cases than predicting no change. On Si its +1/0 levels were on average 0.31 eV too low (28%), and its 0/−1 levels 0.13 eV too high (12%). On SiC those of a C adatom over a second-layer C, which may not be the measured centre, were 2.01 eV too high (62%). On the hollow site, which was tried afterwards, its +1/0 level was 0.43 eV too low (13%), and its 0/−1 level 0.92 eV too high (28%). Against 46 measured levels of main-group defects in bulk crystals, placed in the middle of such stacks' channels, HSE06 gave a value for 43, and was 0.13 eV off on average (7% of the gap). That missed our marks, but beat predicting no change between like cases. Against 24 measured levels of transition metals placed likewise, HSE06 was 0.18 eV off on average (13% of the gap). That passed our check. Against 9 measured levels in insulators, which are less surely assigned, HSE06 gave a value for 7, and was 0.54 eV off on average (8% of the insulator's calculated gap), mostly too low. That missed our marks, but beat predicting no change between like cases. Against 36 measured valence offsets at insulators, HSE06 was 0.73 eV off on average (36% of their size), mostly too low. That missed our marks, but beat predicting no change between like cases. HSE06's isotropic hyperfine couplings were a median of 22% from 9 measured ones. That missed our marks, but beat predicting no change between like cases."], "members": [{"member": "2 F", "note": "At mid-gap HSE06 has the charge +3 when bare, and +1 with the passivant. Bare: In HSE06's charge +3 a neighbouring O has moved into the vacant site and left its own, which makes another defect. So a level between such a charge and another joins two different defects. Bare: In HSE06 these atoms have left their sites in the clean stack, by up to 3.0 Å: in charge +3, Si183; in charge +2, +1 and 0, Si183 and O200. The energies and levels of such a charge include that rearrangement. ", "HSE06": 9.48, "r²SCAN": 10.28}, {"member": "2 H", "note": "At mid-gap HSE06 has the charge +3 when bare, and +1 with the passivant. In HSE06's charge +5 the passivant has left the vacancy's neighbours, and bonds only to O266 and O212. The stack's own O200 lies within 1.2 Å of the vacant site, so that charge's energies and levels aren't those of an open vacancy. In HSE06's charge +3 the passivant has left the vacancy's neighbours, and bonds only to O266 and N155. The stack's own O200 lies within 1.2 Å of the vacant site, so that charge's energies and levels aren't those of an open vacancy. In HSE06's charge +2 the passivant has left the vacancy's neighbours, and bonds only to O266 and N155. That charge's energies and levels are those of the open vacancy with the passivant beside it. Bare: In HSE06's charge +3 a neighbouring O has moved into the vacant site and left its own, which makes another defect. So a level between such a charge and another joins two different defects. Bare: In HSE06 these atoms have left their sites in the clean stack, by up to 3.0 Å: in charge +3, Si183; in charge +2, +1 and 0, Si183 and O200. The energies and levels of such a charge include that rearrangement. With the passivant: In HSE06's charge +5, +1, 0 and −1 a neighbouring O has moved into the vacant site and left its own, which makes another defect. So a level between such a charge and another joins two different defects. With the passivant: In HSE06 these atoms have left their sites in the clean stack, by up to 3.0 Å: in charge +5 and +1, Si183; in charge +3 and +2, Si183 and O200; in charge 0 and −1, Si183 and O227. The energies and levels of such a charge include that rearrangement. With the passivant: In charge +3 and +2 the atoms ended in different forms in HSE06 and r²SCAN, so part of their difference is one of structure. ", "HSE06": 5.41, "r²SCAN": 5.83}, {"member": "Cl", "note": "At mid-gap HSE06 has the charge +3 when bare, and +2 with the passivant. Bare: In HSE06's charge +3 a neighbouring O has moved into the vacant site and left its own, which makes another defect. So a level between such a charge and another joins two different defects. Bare: In HSE06 these atoms have left their sites in the clean stack, by up to 3.0 Å: in charge +3, Si183; in charge +2, +1 and 0, Si183 and O200. The energies and levels of such a charge include that rearrangement. With the passivant: In HSE06 these atoms have left their sites in the clean stack, by up to 2.4 Å: in charge +2, Si183 and O212; in charge +1 and 0, Cl270 and O212. The energies and levels of such a charge include that rearrangement.", "HSE06": 3.03}, {"member": "F", "note": "At mid-gap HSE06 has the charge +3 when bare, and +2 with the passivant. Bare: In HSE06's charge +3 a neighbouring O has moved into the vacant site and left its own, which makes another defect. So a level between such a charge and another joins two different defects. Bare: In HSE06 these atoms have left their sites in the clean stack, by up to 3.0 Å: in charge +3, Si183; in charge +2, +1 and 0, Si183 and O200. The energies and levels of such a charge include that rearrangement. ", "HSE06": 3.94, "r²SCAN": 4.32}, {"member": "H", "note": "At mid-gap HSE06 has the charge +3 when bare, and +2 with the passivant. In HSE06's charge +4 the passivant has left the vacancy's neighbours, and bonds only to O266. The stack's own O200 lies within 1.2 Å of the vacant site, so that charge's energies and levels aren't those of an open vacancy. In HSE06's charge −1 the passivant has left the vacancy's neighbours, and bonds only to N155. That charge's energies and levels are those of the open vacancy with the passivant beside it. Bare: In HSE06's charge +3 a neighbouring O has moved into the vacant site and left its own, which makes another defect. So a level between such a charge and another joins two different defects. Bare: In HSE06 these atoms have left their sites in the clean stack, by up to 3.0 Å: in charge +3, Si183; in charge +2, +1 and 0, Si183 and O200. The energies and levels of such a charge include that rearrangement. With the passivant: In HSE06 these atoms have left their sites in the clean stack, by up to 2.9 Å: in charge +4, Si183 and O200; in charge +2, H270, Si183 and O200; in charge +1, H270, Si183, O200 and O227; in charge −2, H270. The energies and levels of such a charge include that rearrangement."}, {"member": "O", "note": "At mid-gap HSE06 has the charge +3 when bare, and +1 with the passivant. Bare: In HSE06's charge +3 a neighbouring O has moved into the vacant site and left its own, which makes another defect. So a level between such a charge and another joins two different defects. Bare: In HSE06 these atoms have left their sites in the clean stack, by up to 3.0 Å: in charge +3, Si183; in charge +2, +1 and 0, Si183 and O200. The energies and levels of such a charge include that rearrangement. ", "HSE06": 7.06, "r²SCAN": 7.62}]}, {"quantity": "the energy that passivation takes up, in eV, with atoms exchanged with their elements and the Fermi level at mid-gap in GaN"}, {"quantity": "the level +1/0 with the passivant, in eV over the valence edge of GaN"}, {"quantity": "the level +1/−1 with the passivant, in eV over the valence edge of GaN"}, {"quantity": "the level 0/−1 with the passivant, in eV over the valence edge of GaN"}, {"quantity": "the level +2/+1 with the passivant, in eV over the valence edge of GaN"}, {"quantity": "the level +2/0 with the passivant, in eV over the valence edge of GaN"}]}